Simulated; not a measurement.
{"formula": "AuInO2", "space_group": "P6_3/mmc", "property": "spin–orbit splittings at the band edges", "method": {"name": "r²SCAN with spin–orbit coupling", "program": "dft", "known_error": "In our tests on 11 semiconductors with no atom heavier than tellurium, r²SCAN's split-off energies were typically 5% under the measured ones (in Carrier and Wei, arXiv:cond-mat/0403409), while its gaps are usually too narrow, and its spin splittings have had only one test against measurement (Sakano et al., arXiv:1205.3005)."}, "notes": ["The bands, and so the gap, were made self-consistent with spin–orbit coupling, with no atom moved.", "The crystal has an inversion, which with time reversal keeps every level twofold, so no band's spins are split.", "The remaining notes are on the crystal's structure and ground state.", "The gap of an oxide of Zn, Cd, In or tetravalent Sn in r²SCAN is often half the real one."], "structure": {"cell": {"a": 3.319, "c": 12.365}, "sites": [["Au", "2c", "1/3", "2/3", 0.25], ["In", "2a", 0, 0, 0], ["O", "4f", "1/3", "2/3", 0.0842]], "relaxed_in": "r²SCAN", "starting_structure": "a calculated one from the Materials Project"}, "values": {"r²SCAN_gap_without_the_coupling_eV": 0.29, "r²SCAN_gap_with_the_coupling_eV": 0.21, "valence_top_at": "M", "conduction_bottom_at": "Γ", "valence_spin_splitting_meV": 0, "valence_spin_splitting_coefficient_α_eV_Å": 0, "conduction_spin_splitting_meV": 0, "conduction_spin_splitting_coefficient_α_eV_Å": 0}, "ground_state": {"method": "r²SCAN", "program": "dft", "energy_above_hull_meV_per_atom": 26, "magnetic_order": "none"}, "notes_on_the_results": {"notes": ["Without the coupling, neither edge is a threefold level that lies clear of the other bands, so no split-off energy is given."]}, "run_times": {"this_property": ["r²SCAN+SOC single point with band energies (8 atoms, 192 k-points, with a search for the band edges over many further k-points): 7 s on 16 vCPUs (AMD EPYC)."]}}